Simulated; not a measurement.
{"formula": "RaAs3", "space_group": "C2/m", "property": "relaxed structure and formation energy", "method": {"name": "r²SCAN+rVV10", "program": "dft", "known_error": "On compounds with a large volume per atom in our tests, it missed measured formation enthalpies by 0.06 eV per atom and volumes by 1.7% on average."}, "notes": ["A learned potential took the relaxation's first steps, and DFT finished it. No distortion of lower symmetry was looked for, except any that an order of spins or orbitals brings, so the crystal may be unstable against one.", "The values with spin–orbit coupling rest on a further run, with no atom moved. All the others leave it out.", "The hull is built from a list of measured and predicted phases of these elements, in the same method. Most of those were relaxed by a learned potential and then loosely by DFT, which in a few left the potential's cell as it was.", "A label such as As1 counts that element's sites, in the structure's order.", "The formation energy is relative to bcc Ra and grey As.", "Nearly all the compounds of Ra from which the hull is built are copies of like elements' compounds, so a missing competing phase is likelier than usual.", "Radium has no stable isotope, so this crystal is radioactive."], "caution": "Some of these results are doubtful; see the notes after them.", "values": {"formation_energy_eV_per_atom": -0.718, "energy_above_hull_meV_per_atom": 8, "cohesive_energy_eV_per_atom": 3.43, "band_gap_eV": 0.0, "states_at_fermi_level_per_eV_per_atom": 0.04, "unenhanced_sommerfeld_coefficient_mJ_per_K2_per_mol_of_atoms": 0.09, "density_g_per_cm3": 6.44, "volume_Å3_per_atom": 29.04, "magnetic_order": "none", "formation_energy_with_spin_orbit_eV_per_atom": -0.719, "band_gap_with_spin_orbit_eV": 0.0, "states_at_fermi_level_with_spin_orbit_per_eV_per_atom": 0.04, "dimensions_of_bonding": 3, "is_polar": false, "nearest_neighbours_Å": {"As–As": 2.45, "Ra–As": 3.35}, "neighbours": {"Ra": "9 As at 3.35 to 3.62 Å [1 more As at 3.87 Å]", "As1": "3 As (2 at 2.45 and 1 at 2.50 Å) and 1 Ra at 3.60 Å", "As2": "2 As at 2.45 and 2.47 Å (106° apart) and 4 Ra at 3.35 to 3.62 Å"}, "lowest_mixture_of_other_formulas": [{"formula": "Ra3As14", "space_group": "P2_1/c", "share_of_atoms": 0.531, "formation_energy_eV_per_atom": -0.539, "structure_is_by_analogy": true}, {"formula": "RaAs2", "space_group": "Pc", "share_of_atoms": 0.469, "formation_energy_eV_per_atom": -0.91, "structure_is_by_analogy": true}], "energy_above_that_mixture_meV_per_atom": -5}, "structure": {"cell": {"a": 10.45, "b": 7.865, "c": 6.171, "beta": 113.65}, "sites": [["Ra", "4i", 0.1631, 0, 0.3414], ["As", "4i", 0.4907, 0, 0.1959], ["As", "8j", 0.1393, 0.2373, 0.8233]], "relaxed_in": "r²SCAN+rVV10", "before_relaxation": {"source": "a guess, made by putting other elements into another crystal's structure, with its cell estimated from like compounds, by learned potentials and a fit to DFT's volumes", "space_group": "C2/m", "cell": {"a": 10.559, "b": 7.765, "c": 6.308, "beta": 113.03}, "sites": [["Ra", "4i", 0.1611, 0, 0.3331], ["As", "4i", 0.4868, 0, 0.1895], ["As", "8j", 0.1417, 0.2362, 0.8319]]}}, "notes_on_the_results": {"notes": ["The states at the Fermi level are averaged over about 0.1 eV. Its bands overlap so little that this average may be what gives it most of them, so they and the Sommerfeld coefficient are only rough.", "Through its 9 As, Ra shares faces with 2 Ra, edges with 6 Ra, and corners with 4 Ra.", "The crystal lies 8 meV per atom above another structure of this formula, one built by analogy with a form of SrP₃, in space group C2/m too but with its atoms arranged differently. That structure has a formation energy of −0.726 eV per atom and 29.2 Å³ per atom, and is listed with 16 atoms in its primitive cell. On its own mesh of k-points, that structure's gap is 0.5 eV in r²SCAN+rVV10 (a full calculation, which looks between those k-points, may find it up to 1 eV narrower, or closed).", "The relaxed crystal is itself among the listed phases, one built by analogy with a form of SrAs₃.", "No moments survive from a start with parallel spins.", "It has no gap, as the valence and conduction bands overlap, by at least 0.11 eV.", "With spin–orbit coupling it has no gap, as the valence and conduction bands overlap by at least 0.11 eV. Without it there is none, as they overlap by at least 0.11 eV. The two overlaps come from different k-points, so a change in them needn't all be the coupling's.", "Its bands, in r²SCAN+rVV10, touch or overlap only slightly, and that functional can close a real gap."]}, "run_times": {"relaxation_and_ground_state": ["The learned potential PET-MAD, first guess at the structure, which DFT may not use (8 atoms): 15 s on 4 vCPUs (AMD EPYC).", "r²SCAN+rVV10 single point, 2 runs (8 atoms): 31 s (144 k-points, light settings) and 47 s (36 k-points, spin-polarised) on 4 vCPUs (Intel Xeon).", "r²SCAN+rVV10 single point, 2 runs (8 atoms): 17 s (144 k-points, spin-polarised, light settings) and 26 s (392 k-points) on 16 vCPUs (Intel Xeon).", "r²SCAN+rVV10 relaxation (8 atoms, 175 k-points, 6 steps): 92 s on 16 vCPUs (Intel Xeon).", "r²SCAN+rVV10 single point with band energies, 2 runs (8 atoms, 192 k-points): 17 s (bands at 21 k-points) and 47 s (bands at 303 k-points) on 16 vCPUs (Intel Xeon).", "r²SCAN+rVV10 single point with density of states (8 atoms, 80 k-points, 640-point k-mesh for the density of states): 11 s on 16 vCPUs (AMD EPYC).", "r²SCAN+rVV10+SOC single point with density of states (8 atoms, 80 k-points, 640-point k-mesh for the density of states): 99 s on 16 vCPUs (AMD EPYC).", "r²SCAN+rVV10+SOC single point with band energies (8 atoms, 80 k-points, bands at 12 k-points): 67 s on 16 vCPUs (Intel Xeon).", "Together these used 1.8 vCPU-hours."]}}